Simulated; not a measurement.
{"formula": "Na3Al(BO3)2", "space_group": "P-3m1", "property": "electric field gradients and quadrupole couplings", "method": {"name": "r²SCAN", "program": "dft", "known_error": "In our tests on 74 crystals, 83 quadrupole couplings of various elements lay typically 10% from the measured ones, and within 25% four times in five, though small ones can be far off."}, "notes": ["The gradients are for atoms at rest. Vzz is the tensor's principal value of largest size. A coupling is the size of eQVzz/h, for the isotope's tabulated quadrupole moment Q (Stone, IAEA, INDC(NDS)-0833, 2021). A site's number counts its element's sites in the structure's order.", "The remaining notes are on the crystal's structure and ground state.", "The gap in r²SCAN is typically 20 to 30% too narrow, by our tests."], "structure": {"cell": {"a": 5.003, "c": 5.838}, "sites": [["Na", "1a", 0, 0, 0], ["Na", "2d", "1/3", "2/3", 0.2597], ["Al", "1b", 0, 0, 0.5], ["B", "2d", "1/3", "2/3", 0.6992], ["O", "6i", 0.175, 0.825, 0.7005]], "relaxed_in": "r²SCAN", "starting_structure": "a calculated one from the Alexandria database"}, "values": {"sites": {"Na1": {"Vzz_1e21_V_per_m2": -1.67, "asymmetry": 0.0, "isotope": "23Na", "quadrupole_coupling_size_MHz": 4.2, "highest_NQR_line_MHz": 2.1}, "Na2": {"Vzz_1e21_V_per_m2": 2.47, "asymmetry": 0.0, "isotope": "23Na", "quadrupole_coupling_size_MHz": 6.2, "highest_NQR_line_MHz": 3.1}, "Al": {"Vzz_1e21_V_per_m2": 0.12, "asymmetry": 0.0, "Vzz_axis": "along c", "isotope": "27Al", "quadrupole_coupling_size_MHz": 0.426, "highest_NQR_line_MHz": 0.128}, "B": {"Vzz_1e21_V_per_m2": 2.77, "asymmetry": 0.0, "isotope": "11B", "quadrupole_coupling_size_MHz": 2.72, "highest_NQR_line_MHz": 1.36}, "O": {"Vzz_1e21_V_per_m2": -7.99, "asymmetry": 0.71, "isotope": "17O", "quadrupole_coupling_size_MHz": 4.94, "highest_NQR_line_MHz": 1.37}}}, "ground_state": {"method": "r²SCAN", "program": "dft", "energy_above_hull_meV_per_atom": 52, "magnetic_order": "none"}, "notes_on_the_results": {"notes": ["By Löwdin's projections, Al's p orbital along the axis of Vzz holds 0.45 electrons, and the two across it 0.44 each on average. These counts move charge from anions to cations, so they compare only between sites with like neighbours, and to about 0.03 electron. In our tests an imbalance of under 0.2 electron followed the gradient poorly."]}, "run_times": {"this_property": ["r²SCAN single point with electric field gradients (12 atoms, 448 k-points): 5 s on 4 vCPUs (AMD EPYC).", "r²SCAN single point (12 atoms, 448 k-points): 17 s on 4 vCPUs (Intel Xeon).", "Together these used 88 vCPU-seconds."]}}